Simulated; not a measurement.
{"formula": "KSO3Cl", "space_group": "P-3m1", "property": "spin–orbit splittings at the band edges", "method": {"name": "r²SCAN with spin–orbit coupling", "program": "dft", "known_error": "In our tests on 11 semiconductors with no atom heavier than tellurium, r²SCAN's split-off energies were typically 5% under the measured ones (in Carrier and Wei, arXiv:cond-mat/0403409), while its gaps are usually too narrow, and its spin splittings have had only one test against measurement (Sakano et al., arXiv:1205.3005)."}, "notes": ["The bands, and so the gap, were made self-consistent with spin–orbit coupling, with no atom moved.", "The crystal has an inversion, which with time reversal keeps every level twofold, so no band's spins are split.", "The remaining notes are on the crystal's structure and ground state.", "The gap in r²SCAN is typically 20 to 30% too narrow, by our tests."], "caution": "The crystal's structure or ground state is in some doubt; see the notes after the results.", "values": {"r²SCAN_gap_without_the_coupling_eV": 4.76, "r²SCAN_gap_with_the_coupling_eV": 4.76, "valence_top_at": "Γ", "conduction_bottom_at": "Γ", "valence_spin_splitting_meV": 0, "valence_spin_splitting_coefficient_α_eV_Å": 0, "conduction_spin_splitting_meV": 0, "conduction_spin_splitting_coefficient_α_eV_Å": 0}, "structure": {"cell": {"a": 5.941, "c": 7.918}, "sites": [["K", "1a", 0, 0, 0], ["K", "1b", 0, 0, 0.5], ["S", "2d", "1/3", "2/3", 0.2294], ["Cl", "2d", "1/3", "2/3", 0.9621], ["O", "6i", 0.1963, 0.8037, 0.2698]], "relaxed_in": "r²SCAN", "starting_structure": "a calculated one, made by putting other elements into a structure from the Materials Project or the Crystallography Open Database and relaxing it with the learned potential PET-OMat"}, "ground_state": {"method": "r²SCAN", "program": "dft", "energy_above_hull_meV_per_atom": 5, "magnetic_order": "none"}, "notes_on_the_results": {"notes": ["Without the coupling, neither edge is a threefold level that lies clear of the other bands, so no split-off energy is given.", "The remaining notes are on the crystal's structure and ground state.", "The crystal lies 5 meV per atom above another structure of this formula, one built by analogy with a form of KSO₃F, in space group Pnma."]}, "run_times": {"this_property": ["r²SCAN+SOC single point with band energies (12 atoms, 36 k-points, with a search for the band edges over many further k-points): 8 s on 16 vCPUs (Intel Xeon)."]}}